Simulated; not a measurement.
{"formula": "SbO2F", "space_group": "Cc", "property": "point defect", "of": {"defect": "interstitial Sb"}, "method": {"name": "r²SCAN supercell at one k-point, searched from several starting structures in PBEsol, corrected for its size, and set against HSE06's band edges", "program": "VASP 6.6.1, with our DFT code for the band edges and the permittivity, and pydefect 0.10.1 for the correction"}, "notes": ["Charges from +5 to +1 were calculated, in a supercell of 64 atoms whose images lie 10.1 Å apart. There, at one mean-value k-point, away from Γ, VASP relaxed 19 defect structures with PBEsol, and then, with r²SCAN, the best at each charge that the defect held. A relaxation stops, often at its first step in the second functional, once it is predicted to gain under 4 meV more in the first or 8 meV in the second, and that gain is counted. One that runs out of steps may have up to 50 meV left. The size correction (after Kumagai and Oba) uses a static permittivity of 8.8 to 14.1 by axis.", "By these energies the crystal can't form from F₂ and O₂ at 1000 K and 1 bar (−1.09 eV for F and −1.10 eV for O), so, of the growths that its competing phases allow, the one that needs the least of those gases is taken, whether or not it is the best. These energies put the crystal 7 meV per atom above its competing phases of other formulas, which is within the functional's error, so it is taken as level with them, which narrows the chemical potentials' range or fixes them. From its element at 0 K, whatever else that would form, it costs 4.17 eV less.", "The remaining notes are on the crystal's structure and ground state.", "The gap in r²SCAN is typically 20 to 30% too narrow, by our tests."], "caution": "Some of these results are doubtful; see the notes after them.", "values": {"host_band_gap_eV": 3.23, "stable_charges": [5, 4, 3, 1], "further_charges_may_be_stable": true, "transition_levels": [{"charges": "+5/+4", "above_valence_band_eV": 1.08, "below_conduction_band_eV": 2.16}, {"charges": "+4/+3", "above_valence_band_eV": 1.09, "below_conduction_band_eV": 2.15}, {"charges": "+3/+1", "above_valence_band_eV": 2.74, "below_conduction_band_eV": 0.5}], "formation_energy_with_fermi_level_at_valence_band_top_eV": {"+5": -4.99, "+4": -3.92, "+3": -2.83, "+2": 0.3, "+1": 2.64}, "formation_energy_with_fermi_level_in_mid_gap_eV": 2.02, "growth_for_these_energies": {"chemical_potentials_from_elements_at_0_K_eV": {"Sb": -4.17}, "in_equilibrium_with": ["the phases into which the crystal would decompose, in its place", "solid Sb₂O₅", "solid SbOF₃ (structure by analogy)", "solid SbF₄ from the Materials Project"]}, "unpaired_electrons": {"+5": 0, "+4": 1, "+3": 0, "+1": 0}, "capture_of_a_carrier": {"charge_before": 4, "captures": "electron", "zero_phonon_line_eV": 2.15, "relaxation_energy_eV": 0.8, "mean_phonon_energy_meV": 46, "huang_rhys_factor": 17.4, "classical_barrier_to_nonradiative_capture_eV": 0.56, "emission_peak_if_radiative_eV": 1.34, "emission_width_at_300_K_eV": 0.54}}, "structure": {"cell": {"a": 8.618, "b": 5.17, "c": 5.468, "beta": 124.58}, "sites": [["Sb", "4a", 0, 0.2185, 0], ["O", "4a", 0.0665, 0.0781, 0.7489], ["O", "4a", 0.2403, 0.3804, 0.2622], ["F", "4a", 0.4315, 0.0559, 0.7495]], "relaxed_in": "r²SCAN", "starting_structure": "a calculated one from the Materials Project"}, "ground_state": {"method": "r²SCAN", "program": "our DFT code", "energy_above_hull_meV_per_atom": 24, "magnetic_order": "none"}, "notes_on_the_results": {"notes": ["Aligned by the mean electrostatic potential, HSE06's valence-band top lies 0.92 eV below r²SCAN's, and its conduction-band bottom 0.24 eV above r²SCAN's, whose gap is 2.08 eV with the supercell's settings. These values leave out spin–orbit coupling, which hardly changes the ground state's gap. Unless it is said below, a deep level stays put while those edges move, so its depth changes by that edge's shift.", "The level (+3/+1) takes more than one electron at once (negative U), and there the charge +2 lies 0.40 eV higher. It isn't known whether the defect can turn negative.", "At a charge of +3, it has 4 O at 2.07 to 2.30 Å and 1 F at 2.36 Å. At a charge of +4, with one unpaired electron and 48% of the atoms' spin on one Sb and one O, it has 4 O at 2.02 to 2.23 Å and 1 F at 2.17 Å. At a charge of +1, it has 3 O at 2.00 to 2.18 Å and 1 F at 2.21 Å. At a charge of +5, it has 4 O at 1.95 to 2.08 Å and 2 F at 2.01 to 2.12 Å.", "At a charge of +4 the defect can capture an electron from the conduction-band bottom, which frees 2.15 eV. The atoms then move, by 2.2 amu^½ Å in mass-weighted distance, and give 0.80 eV to phonons, so the emission peaks at 1.34 eV. Of that relaxation, 0.33 eV is the correction for the cell's size, mostly for the ions' polarisation beyond it. The motion and its forces are only those within the cell. By the forces that set off that motion, the phonons' mean energy is 46 meV, and so the Huang–Rhys factor is 17. That makes the band 0.45 eV wide at half its height in the cold, and 0.54 eV at 300 K. The two states' parabolas cross 0.56 eV up, which is the classical barrier to capture without light. Any error in HSE06's gap passes into these energies. Stiff modes rule the phonons' mean energy, so the Huang–Rhys factor is a lower bound. In our tests in GaN, this method's emission peaks were 0.15 to 0.9 eV too low.", "At a charge of +5 the correction for the cell's size is 6.1 eV. It takes the charge as a point, and hasn't been tested here at so high a charge, so what rests on that state is less sure than usual.", "These further numbers aren't settled. With a calculated band mass of 0.48 free-electron masses, a hydrogen-like model would bind the electron at a charge of 0 by roughly 0.05 eV.", "No charge more negative than +1 was calculated. The defect may rearrange again to take more carriers, so which of those are stable isn't known.", "These numbers aren't settled, and are only for information. With the Fermi level at the valence-band top, the formation energy came out at 5.82 eV or less at a charge of 0. A bound isn't a run's energy, but that of the next charge with a weakly bound carrier added.", "With the Fermi level less than 1.00 eV above the valence-band top its energy is below zero, so it would form until it had pushed the Fermi level back.", "The size correction reaches 6.1 eV, so the energy at a charge of +5, +4, +3 and +2 is less sure. The charge +4 is stable by only 0.01 eV, which is within this method's error, so it may not be stable at all. Each charge's spin was chosen at a k-point that splits degenerate levels, and in PBEsol unless another came close there, so a higher one may be the true one. Only its likeliest places were calculated, so a lower one may have been missed. Only the nearest neighbours are listed, so longer bonds may be left out. HSE06 often makes so wide a gap too narrow, by a few tenths of an eV or, in the widest, by over 2 eV, so levels may lie further from one edge or both than is given, and one just inside the true gap may be missed. The edges' error also passes into the formation energies of charged states, and of those with a shallow or localised carrier.", "The remaining notes are on the crystal's structure and ground state.", "The crystal lies 24 meV per atom above another structure of this formula, one from our own calculations in space group P2_1/c, whose strongest bonds, judged by their lengths, form layers."], "on_the_method": {"known_error": "This sort of defect wasn't checked systematically, but donors' levels deeper than 0.1 eV were 0.4 eV from measured ones on average, and anion vacancies' 0.6 eV; formation energies were 0.5 eV off for Schottky and Frenkel pairs, nearly all in halides, and a like calculation of neutral oxygen vacancies was 0.8 eV off."}}, "run_times": {"this_property": ["Our DFT code, r²SCAN single point (8 atoms, 100 k-points): 8 s on 4 vCPUs (Intel Xeon 6975P-C).", "Our DFT code, HSE06 single point with band energies (8 atoms, 100 k-points, bands at 2 k-points): 24 s on 16 vCPUs (Intel Xeon).", "Our DFT code, r²SCAN single point with band energies (8 atoms, 196 k-points, bands at 4 k-points): 11 s on 4 vCPUs (Intel Xeon).", "Our DFT code, r²SCAN DFPT Γ-point phonons, permittivity and Born charges with their ground state (8 atoms, 144 k-points, further k-points of its own for the field's response): 36 s on 16 vCPUs (Intel Xeon).", "pydefect, finite-size charge corrections, 26 runs: 1 to 3 s each on 4 vCPUs (AMD EPYC), summing to 66 s.", "Its runs, timed or not, include those on the perfect crystal, and any on an element, but not those behind its hull of competing phases."]}}